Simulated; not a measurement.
{"formula": "Eu7Cl2F12", "space_group": "P-6", "property": "band gap and magnetic moments under pressure", "method": {"name": "r²SCAN, from cells of slightly less and more volume with the shape and atoms relaxed, at 0 K", "program": "dft", "known_error": "In our tests of r²SCAN on nine mostly stiff crystals without moments, the gap's dE/d ln V was on average 1.0 eV from the measured one and its dE/dP 7 meV per GPa, though a soft crystal's error per GPa can be many times that, and those tests say nothing of a magnet's slopes."}, "notes": ["The remaining notes are on the crystal's structure and ground state.", "r²SCAN can make the volume of a compound of divalent Eu 5% too small.", "r²SCAN puts europium's filled 4f states too high, so the real gap may be much wider than r²SCAN's.", "r²SCAN can choose the wrong magnetic order, or give one to a crystal that really has none."], "caution": "Some of these results are doubtful; see the notes after them.", "structure": {"cell": {"a": 9.98, "c": 3.894}, "sites": [["Eu", "1a", 0, 0, 0], ["Eu", "3j", 0.4104, 0.1119, 0], ["Eu", "3k", 0.1148, 0.7119, 0.5], ["Cl", "1c", "1/3", "2/3", 0], ["Cl", "1f", "2/3", "1/3", 0.5], ["F", "3j", 0.1192, 0.2762, 0], ["F", "3j", 0.4303, 0.3688, 0], ["F", "3k", 0.0479, 0.4353, 0.5], ["F", "3k", 0.2153, 0.1203, 0.5]], "relaxed_in": "r²SCAN", "starting_structure": "a calculated one from the Materials Project"}, "values": {"gap_slope_with_pressure_meV_per_GPa": null, "gap_slope_with_log_volume_eV": null, "least_direct_gap_slope_with_log_volume_eV": null, "log_moment_slope_with_log_volume": 0.01, "hydrostatic_bulk_modulus_GPa": 72.4}, "ground_state": {"method": "r²SCAN", "program": "dft", "energy_above_hull_meV_per_atom": 0, "band_gap_eV": 0.86, "magnetic_order": "ferromagnetic", "kind_of_order_is_decided_in_this_method": false}, "notes_on_the_results": {"notes": ["With 2% less and more volume (steps of 0.02 in ln V), and the shape and atoms relaxed, in the same magnetic order, the pressure changes by +1.52 and −1.37 GPa, which is a bulk modulus of 72.4 GPa. Each 1% of volume changes a by 0.30% and c by 0.39%.", "The r²SCAN gap changes by −14 meV when squeezed and by +4 meV when stretched. Those make no single slope. The squeezed side alone gives a dE/d ln V of 0.72 eV and the stretched side 0.20, and neither counts as a result.", "The least direct gap changes by −14 meV when squeezed and by +4 meV when stretched. Those make no single slope. The squeezed side alone gives a dE/d ln V of 0.72 eV and the stretched side 0.20, and neither counts as a result.", "The integral of the spin density's size, which is 2.36 μB per atom, changes by −0.02% when squeezed and by +0.01% when stretched, so d ln m/d ln V is 0.01. The net moment doesn't change.", "The remaining notes are on the crystal's structure and ground state.", "The magnetic order is undecided, since the lowest states are too close to rank with confidence.", "The gap depends on the order: in r²SCAN and on the same k-points, another state, with a net moment of 7.0 μB per formula unit, has a gap that is 0.14 eV wider."]}, "run_times": {"this_property": ["r²SCAN relaxation in a fixed cell, 5 runs (21 atoms, 160 k-points, spin-polarised): from 58 s (2 steps) to 87 s (4 steps) on 16 vCPUs (AMD EPYC), summing to 5.8 min.", "r²SCAN single point with band energies, 3 runs (21 atoms, 160 k-points, bands at 32 k-points, spin-polarised): 44 to 54 s each on 16 vCPUs (AMD EPYC), summing to 2.4 min.", "Together these used 2.2 vCPU-hours."]}}